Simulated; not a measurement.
{"formula": "InAl2P3", "space_group": "Cc", "property": "point defect", "of": {"defect": "Co on In's site"}, "method": {"name": "r²SCAN supercell at one k-point, searched from several starting structures in PBEsol, corrected for its size, and set against HSE06's band edges", "program": "VASP 6.6.1, with our DFT code for the band edges and the permittivity, and pydefect 0.10.1 for the correction", "known_error": "Twenty-nine levels of Ti to Cu, nearly all in tetrahedral semiconductors, were 0.2 eV from measured ones on average, but both in gaps of over 3.5 eV were 0.8 too high; formation energies were 0.5 eV off for Schottky and Frenkel pairs, nearly all in halides, and a like calculation of neutral oxygen vacancies was 0.8 eV off."}, "notes": ["Charges from +2 to −4 were calculated, in a supercell of 48 atoms whose images lie 10.5 Å apart. There, at one mean-value k-point, away from Γ, VASP relaxed 36 defect structures with PBEsol, and then, with r²SCAN, the best at each charge that the defect held. A relaxation stops, often at its first step in the second functional, once it is predicted to gain under 4 meV more in the first or 8 meV in the second, and that gain is counted. One that runs out of steps may have up to 50 meV left. The size correction (after Kumagai and Oba) uses a static permittivity of 10.4 to 10.5 by axis.", "Where Co has a partly filled d or f shell, its levels are less sure, since r²SCAN misplaces such a shell.", "An electron that might trap itself beside it wasn't sought. Only the nearest neighbours are listed, so longer bonds may be left out.", "The remaining notes are on the crystal's structure and ground state.", "The gap in r²SCAN is typically 20 to 30% too narrow, by our tests."], "caution": "Some of these results are doubtful; see the notes after them.", "values": {"host_band_gap_eV": 2.32, "stable_charges": [1, 0, -1], "transition_levels": [{"charges": "+1/0", "above_valence_band_eV": 0.31, "below_conduction_band_eV": 2.01}, {"charges": "0/-1", "above_valence_band_eV": 0.75, "below_conduction_band_eV": 1.57}], "formation_energy_with_fermi_level_at_valence_band_top_eV": {"+2": 2.12, "+1": 1.8, "0": 2.11, "-1": 2.86, "-2": 5.23}, "formation_energy_with_fermi_level_in_mid_gap_eV": 1.7, "growth_for_these_energies": {"favours_the_defect": "most", "chemical_potentials_from_elements_at_0_K_eV": {"Co": -0.36, "In": -0.1}, "in_equilibrium_with": ["solid InP from the Materials Project", "solid CoP from the Materials Project"]}, "unpaired_electrons": {"+1": 1, "0": 2, "-1": 3}, "capture_of_a_carrier": {"charge_before": 0, "captures": "electron", "zero_phonon_line_eV": 1.57, "relaxation_energy_eV": 0.15, "mean_phonon_energy_meV": 39, "huang_rhys_factor": 3.8, "classical_barrier_to_nonradiative_capture_eV": 3.34, "emission_peak_if_radiative_eV": 1.42, "emission_width_at_300_K_eV": 0.23}}, "structure": {"cell": {"a": 6.87, "b": 11.917, "c": 6.865, "beta": 109.34}, "sites": [["In", "4a", 0, 0.0863, 0], ["Al", "4a", 0.0002, 0.4172, 1], ["Al", "4a", 0.0007, 0.2535, 0.5006], ["P", "4a", 0.1067, 0.4179, 0.3672], ["P", "4a", 0.1331, 0.2609, 0.869], ["P", "4a", 0.137, 0.093, 0.3906]], "relaxed_in": "r²SCAN", "starting_structure": "a calculated one from the Alexandria database"}, "ground_state": {"method": "r²SCAN", "program": "our DFT code", "energy_above_hull_meV_per_atom": 3, "magnetic_order": "none"}, "notes_on_the_results": {"notes": ["Aligned by the mean electrostatic potential, HSE06's valence-band top lies 0.29 eV below r²SCAN's, and its conduction-band bottom 0.06 eV above r²SCAN's, whose gap is 1.96 eV with the supercell's settings. Unless it is said below, a deep level stays put while those edges move, so its depth changes by that edge's shift.", "At a charge of 0, with two unpaired electrons and 88% of the atoms' spin on one Co, it has 4 P at 2.28 to 2.34 Å, where In had 4 P at 2.55 Å. At a charge of −1, with three unpaired electrons and 90% of the atoms' spin on one Co, it has 4 P at 2.32 to 2.37 Å, where In had 4 P at 2.55 Å. At a charge of +1, with one unpaired electron and 77% of the atoms' spin on one Co, it has 4 P at 2.24 to 2.29 Å, where In had 4 P at 2.55 Å.", "These energies put the crystal 3 meV per atom above its competing phases of other formulas, which is within the functional's error, so it is taken as level with them, which narrows the chemical potentials' range or fixes them.", "At a charge of 0 the defect can capture an electron from the conduction-band bottom, which frees 1.57 eV. The atoms then move, by 1.2 amu^½ Å in mass-weighted distance, and give 0.15 eV to phonons, so the emission peaks at 1.42 eV. Of that relaxation, 0.05 eV is the correction for the cell's size, mostly for the ions' polarisation beyond it. The motion and its forces are only those within the cell. By the forces that set off that motion, the phonons' mean energy is 39 meV, and so the Huang–Rhys factor is 3.8. That makes the band 0.18 eV wide at half its height in the cold, and 0.23 eV at 300 K. The two states' parabolas cross 3.3 eV up, which is the classical barrier to capture without light. Any error in HSE06's gap passes into these energies. Stiff modes rule the phonons' mean energy, so the Huang–Rhys factor is a lower bound. This isn't the light of a transition within Co's own d or f shells, which wasn't calculated. In our tests in GaN, this method's emission peaks were 0.15 to 0.9 eV too low.", "With the Fermi level at the valence-band top, the formation energy is 8.60 eV at a charge of −3 and 12.53 eV at −4. By these runs those charges are never stable, and in a larger cell the defect may not keep them."]}, "run_times": {"this_property": ["Our DFT code, r²SCAN single point (12 atoms, 36 k-points): 9 s on 4 vCPUs (Intel Xeon 6975P-C).", "Our DFT code, HSE06 single point (12 atoms, 36 k-points): 42 s on 16 vCPUs (AMD EPYC).", "Our DFT code, r²SCAN single point with band energies (12 atoms, 80 k-points, bands at 4 k-points): 13 s on 4 vCPUs (Intel Xeon Platinum 8375C).", "Our DFT code, r²SCAN DFPT Γ-point phonons, permittivity and Born charges with their ground state (12 atoms, 4×4×4 k-mesh, 6×6×6 k-mesh for the density and further k-points of its own for the field's response): 7 s on one H100 GPU.", "pydefect, finite-size charge corrections, 42 runs: 2 to 4 s each on 4 vCPUs, summing to 89 s.", "Its runs, timed or not, include those on the perfect crystal, and any on an element, but not those behind its hull of competing phases."]}}